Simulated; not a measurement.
{"formula": "Ag2In2TeSe3", "space_group": "C2", "property": "Pockels effect", "method": {"name": "r²SCAN perturbation theory for χ⁽²⁾, the Raman tensors and the Born charges, and r²SCAN+rVV10 finite displacements for the vibrations at Γ, in a clamped cell at 0 K and at low optical frequency", "program": "The DFT code, with our own scripts for combining those by Veithen, Gonze and Ghosez's formula", "known_error": "The error of these figures isn't known, since our tests against measurement counted no such run."}, "notes": ["The values leave out spin–orbit coupling.", "The remaining notes are on the crystal's structure and ground state.", "r²SCAN+rVV10 puts Cu's and Ag's filled d levels too high, so such a compound's gap is typically 0.6 to 1.1 eV too narrow, and can close."], "caution": "Some of these results are doubtful; see the notes after them.", "structure": {"cell": {"a": 13.485, "b": 6.165, "c": 6.248, "beta": 116.81}, "sites": [["Ag", "4c", 0.1331, 0, 0.8679], ["In", "4c", 0.1272, 0.5196, 0.3848], ["Te", "2a", 0, 0.2526, 0], ["Se", "2b", 0, 0.7603, 0.5], ["Se", "4c", 0.2507, 0.2659, 0.7412]], "relaxed_in": "r²SCAN+rVV10", "starting_structure": "a calculated one from the Open Quantum Materials Database"}, "values": {"largest_r_pm_per_V": null, "largest_n3r_pm_per_V": null, "largest_n3r_over_the_permittivity_along_the_field_pm_per_V": null}, "ground_state": {"method": "r²SCAN+rVV10", "program": "dft", "energy_above_hull_meV_per_atom": 8, "magnetic_order": "none"}, "notes_on_the_results": {"notes": ["This run failed a check, so its figures are only in these notes, as calculated, and aren't given as values. In r²SCAN+rVV10 the least direct gap is only 0.41 eV, under our limit of 0.7 eV, below which a response of third order depends strongly on the gap, and may not be converged.", "The electrons' response keeps r²SCAN's own gap, which is about 0.4 eV on its k-mesh, though a mesh can miss the band edges. The cell is clamped, as above its acoustic resonances, so the part that a piezoelectric strain adds is left out.", "r in pm/V, with its electrons' and its ions' parts in brackets, and x along a, y along b and z normal to both: r₃₂ = +4.95 (+3.85, +1.10), r₄₃ = +4.83 (+3.88, +0.94), r₆₃ = +3.78 (+2.76, +1.02), r₅₂ = +3.46 (+2.81, +0.65), r₄₁ = +3.45 (+2.92, +0.52), r₁₂ = −3.36 (−2.22, −1.15), and the other independent entries are smaller.", "The largest coefficient for any polarisation of the light and direction of the field is 7.36 pm/V, for light polarised at θ = 42° from z and φ = 64° from x, and a field at θ = 40° from z and φ = 64° from x. The clamped permittivity along that field is 11.7.", "Of that coefficient, taken as positive, the electrons give +5.88 pm/V and the ions +1.48. The ions' largest parts come from the vibrations at 153 cm⁻¹ (+0.97 pm/V, with its kinetic energy 71% on Se and 23% on Ag), 154 cm⁻¹ (+0.90 pm/V, with 66% on Se, 22% on Ag and 10% on Te) and 152 cm⁻¹ (−0.80 pm/V, with 54% on Se, 24% on Te and 15% on In).", "The electrons' refractive index n at low frequency is 2.943 for light polarised at θ = 28° from z and φ = 180° from x; 2.961 along b; 3.000 at θ = 62° from z and φ = 0° from x (x lies along a, and z is normal to a and b). A field E changes the refractive index n by −n³rE/2.", "The product n³r reaches 193 pm/V, for about the same light and field as r.", "The ratio of n³r to the clamped permittivity along the field reaches 16.5 pm/V, for about the same light and field as r."]}, "run_times": {"this_property": ["r²SCAN DFPT Raman tensors and χ⁽²⁾ with their ground state (8 atoms, 4×4×4 k-mesh, 7×7×7 k-mesh for the density and further k-points of its own for the field's response): 16 min on 16 vCPUs (AMD EPYC).", "r²SCAN+rVV10 finite-difference Γ-point phonons with their ground state (8 atoms, 180 k-points): 3.6 min on 16 vCPUs (AMD EPYC).", "r²SCAN DFPT permittivity and Born charges with their ground state (8 atoms, 180 k-points, further k-points of its own for the field's response): 4.2 min on 16 vCPUs (AMD EPYC).", "Together these used 6.3 vCPU-hours."]}}